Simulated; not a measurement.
{"formula": "AgGeSbO5", "space_group": "C2/c", "property": "Seebeck coefficient against doping and temperature", "of": {"carriers": "electrons"}, "method": {"name": "Boltzmann equation at a constant relaxation time, on HSE06's bands with spin–orbit coupling, as our own script fitted them to its levels and r²SCAN's", "program": "The DFT code and BoltzTraP2 26.3.1", "known_error": "In our tests on 16 doped crystals with gaps under 1 eV in r²SCAN, it missed 66 measured coefficients by 20 μV/K in the median, and nine in ten by under 70."}, "notes": ["BoltzTraP2 interpolated the bands from 225 k-points that symmetry leaves distinct, and misses further points near the edges by about 1 meV.", "Each mass is that of one parabolic band with as many electrons and the same conductivity or Seebeck coefficient.", "The values without an axis are for grains of all orientations side by side. In so low a symmetry the axes are the conductivity's principal ones, which are found anew at each doping and temperature.", "While one sign of carrier conducts, the coefficient depends on how the relaxation time changes with energy, and not on its length. The second set of values has scattering in proportion to the density of states, which in doped crystals missed measurements by more, nearly always falling short, and sometimes had the wrong sign.", "The highest power factor is sought among the dopings of 10¹⁷ to 10²¹ per cm³ that give the coefficient the carriers' own sign, and leave the Fermi level within 0.5 eV of the gap.", "Doping only moves the Fermi level in the static crystal's bands, which is crude at 10²¹ per cm³. Phonon drag and polarons are left out, and whether the crystal can be so doped or so heated isn't calculated.", "The remaining notes are on the crystal's structure and ground state.", "r²SCAN puts Cu's and Ag's filled d levels too high, so such a compound's gap is typically 0.8 to 1.5 eV too narrow, and can close."], "caution": "Some of these results are doubtful; see the notes after them.", "values": {"net_doping_per_cm3": [1e+18, 1e+19, 1e+20, 1e+21], "seebeck_coefficient_microvolt_per_K": {"300 K": [-346, -162, -45, null], "600 K": [-436, -243, -87, null], "900 K": [-489, -294, -122, null]}, "seebeck_coefficient_with_scattering_by_density_of_states_microvolt_per_K": {"300 K": [-298, -123, -26, null], "600 K": [-387, -197, -55, null], "900 K": [-439, -245, -82, null]}, "seebeck_coefficient_by_axis_microvolt_per_K": {"best conducting": {"300 K": [-346, -161, -45, null], "600 K": [-435, -242, -86, null], "900 K": [-488, -293, -121, null]}, "second": {"300 K": [-346, -162, -45, null], "600 K": [-435, -242, -86, null], "900 K": [-489, -294, -122, null]}, "third": {"300 K": [-347, -163, -45, null], "600 K": [-437, -244, -88, null], "900 K": [-491, -295, -123, null]}}, "conductivity_over_relaxation_time_1e18_per_ohm_m_s": {"300 K": [0.088, 0.87, 8.1, null], "600 K": [0.085, 0.85, 8.0, null], "900 K": [0.083, 0.82, 7.8, null]}, "conductivity_over_relaxation_time_by_axis_1e18_per_ohm_m_s": {"best conducting": {"300 K": [0.094, 0.93, 8.5, null], "600 K": [0.091, 0.9, 8.4, null], "900 K": [0.088, 0.87, 8.2, null]}, "second": {"300 K": [0.088, 0.87, 8.1, null], "600 K": [0.086, 0.85, 8.0, null], "900 K": [0.083, 0.83, 7.8, null]}, "third": {"300 K": [0.081, 0.8, 7.6, null], "600 K": [0.079, 0.79, 7.5, null], "900 K": [0.077, 0.77, 7.4, null]}}, "fermi_level_above_the_conduction_band_bottom_eV": {"300 K": [-0.04, 0.04, 0.23, null], "600 K": [-0.13, 0.0, 0.23, null], "900 K": [-0.25, -0.06, 0.21, null]}, "conductivity_mass_in_electron_masses": {"300 K": [0.32, 0.32, 0.35, null], "600 K": [0.33, 0.33, 0.35, null], "900 K": [0.34, 0.34, 0.36, null]}, "seebeck_mass_in_electron_masses": {"300 K": [0.32, 0.32, 0.33, null], "600 K": [0.32, 0.32, 0.33, null], "900 K": [0.32, 0.32, 0.33, null]}, "highest_power_factor_over_relaxation_time_1e10_W_per_m_K2_s": {"300 K": 2.3, "600 K": 6.5, "900 K": 12}, "doping_at_that_power_factor_per_cm3": {"300 K": 2e+19, "600 K": 4e+19, "900 K": 8e+19}, "seebeck_coefficient_at_that_power_factor_microvolt_per_K": {"300 K": -130, "600 K": -132, "900 K": -134}, "gap_of_these_bands_eV": 2.05}, "structure": {"cell": {"a": 6.84, "b": 8.999, "c": 7.301, "beta": 115.1}, "sites": [["Ag", "4e", 0, 0.3361, 0.25], ["Ge", "4e", 0, 0.6876, 0.25], ["Sb", "4a", 0, 0, 0], ["O", "4e", 0, 0.0754, 0.25], ["O", "8f", 0.1061, 0.2003, 0.6164], ["O", "8f", 0.1964, 0.4319, 0.9195]], "relaxed_in": "r²SCAN", "starting_structure": "a calculated one from the Alexandria database"}, "ground_state": {"method": "r²SCAN", "program": "dft", "energy_above_hull_meV_per_atom": 17, "magnetic_order": "none"}, "notes_on_the_results": {"notes": ["The bands are r²SCAN's, corrected by a fit to HSE06's own levels at 40 k-points. Near the edges the fit misses a point that is left out of it by about 2 meV, on average.", "The bands have a gap of 2.05 eV, against a gap of 0.84 eV in r²SCAN with spin–orbit coupling.", "Within 0.3 eV of their bottom, the conduction bands have minima at Γ (one valley).", "A null Seebeck coefficient at one doping is where the Fermi level would lie over 0.5 eV beyond the gap, which wasn't calculated."]}, "run_times": {"this_property": ["r²SCAN+SOC single point with band energies, 6 runs (16 atoms, 100 k-points): from 11 s (bands at 14 k-points) to 66 s (bands at 60 k-points) on 16 vCPUs, summing to 4.4 min.", "Gaussian-process model of a hybrid's correction to the bands, 3 runs: 1 to 2 s each on 4 vCPUs (Intel Xeon), summing to 4 s.", "HSE06+SOC single point with band energies, 3 runs (16 atoms, 3×3×3 k-mesh, light settings): from 54 s to 63 s (both of those: bands at 9 k-points) on 16 vCPUs (AMD EPYC), summing to 3.0 min.", "BoltzTraP2, band interpolation and Boltzmann transport (16 atoms, 8 bands, 225 irreducible k-points): 4 s on 4 vCPUs (Intel Xeon).", "BoltzTraP2, band interpolation and search for valleys (16 atoms, 8 bands, 225 irreducible k-points): 2 s on 4 vCPUs (Intel Xeon).", "Together these used 2.0 vCPU-hours."]}}